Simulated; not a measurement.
{"material": "PdSi", "space_group": "Pnma (62)", "method": "Plane-wave PAW DFT in our DFT code, on a perfect, fully ordered crystal, which may really be disordered, or stable only at another pressure or temperature. The main method, r²SCAN, relaxed it at 0 K within its space group, and searched its primitive cell for a lower electronic or magnetic state. Its Fermi surface is in r²SCAN, PBEsol, LAK (the meta-GGA of Lebeda, Aschebrock and Kümmel), HSE06 and r²SCAN with spin–orbit coupling, all from that structure and any moments, with no further search. Spin–orbit coupling is left out unless it's named. The interpolated bands were cut into sheets at a row of energies, for a thermal mean at 295 K, and Chambers's formula was summed over the electrons' semiclassical orbits on them, without magnetic breakdown. Except in any section on phonons, the scattering isn't calculated. Every state is assumed to have either the same mean free path λ or the same relaxation time, whose size then cancels from the weak-field Hall coefficient.", "definitions": "The Hall tensor R is that of E = (R B) × J, and is negative for electrons. Its mean is a third of its trace. The Hall density is 1/|eR|, from that mean, and counts the carriers only for a single round pocket. ρλ is the resistivity times an equal path, and its mean is that of the mean conductivity. The Hall mobility is the size of the mean R over the mean resistivity, so in an anisotropic metal it mixes directions. It's left out where the anisotropy is extreme, or puts it above the mobility for every choice of axes. The ballistic conductance is per area of the named plane. x lies along a, y in the plane of a and b, and z at right angles to both.", "tests": "Our tests, as shares of a Hall tensor's largest component (or of 0.5e-10 m³/C, if that is more), for assumed scattering: in the main method, finer meshes and sheets moved about 4,000 metals' tensors at 0 K by a median 0.3%, about one in 100 by over 10%, and the worst by 56%. Our own sum over the triangles stands in for the orbits where the usual sheets failed, where ρλ differs over tenfold between directions, or where the tensors at 0 and 295 K lie very far apart. In PBEsol, VASP with BoltzTraP2 repeated 131 cells of up to 8 atoms within a median 2.5% for equal paths and 5% for equal times, though a tenth were over about 20% off, and the worst 73%. The finer settings moved the mean transverse magnetoresistance at 100 T nm by a median 0.3% of itself and up to 20%, where it's over 0.001%. HSE06's k-mesh is twice as coarse as the others', and neither it nor the phonons' meshes were tested.", "lab_check": "Our Hall coefficients missed their lab check, which was fixed beforehand for equal paths. In 15 nonmagnetic compounds at room temperature, two of them silicides and none an aluminide, the main method's differed from the measured ones by a median 59%, with one sign wrong, and 5 of 14 elements' signs were wrong too. For equal times the compounds' differed by 57%, with no sign wrong. With the phonons' own scattering they differed by 39%, with no sign wrong, in the 14 that gave a value. Most of the measurements are of films or were read off figures, and three doubtful ones were left out. Other studies of three of our worst misses, which we looked for only afterwards, differ from those used by up to tenfold and lie nearer to ours, so these figures may overstate our errors up to twofold.", "series": ["The Pd–Si system: Hall coefficients", "Crystals in Pnma with 4 Pd and 4 X in the primitive cell: Hall coefficients", "Crystals in Pnma with 4 Si and 4 X in the primitive cell: Hall coefficients"], "doubts": ["Some of these results are doubtful; see the notes after them."], "with_the_phonons'_scattering": {"method": "The linearised Boltzmann equation was solved at 295 K, at each functional's own 0 K lattice and without spin–orbit coupling, with harmonic phonons and their couplings from density-functional perturbation theory. It leaves out thermal expansion, anharmonicity, defects and all other scattering. The mean free path is ρλ over the resistivity, averaged over three axes.", "by_method": {"r²SCAN": {"Hall_coefficient_1e-10_m3_C": {"field along a": 0.3, "field along b": -3.11, "field along c": 0.102, "mean": -0.901}, "resistivity_uohm_cm": {"along a": 12.2, "along b": 17.1, "along c": 16.2, "mean": 14.9}, "mean_free_path_nm": 9.32, "Hall_mobility_cm2_V_s": 6.1, "cell_lengths_A": [5.584, 3.447, 6.134]}}, "the_resistivity's_lab_check": "This method missed its lab check. At room temperature the main method differed from the measured phonon-limited resistivities of 10 compounds by a factor of 1.6 on average (7 too low). Studies of one compound can differ by 70%. It differed from 16 less certain values, most of which include defects' resistance, by a factor of 1.9 on average (15 too low)."}, "Hall_coefficient_at_295_K_for_assumed_scattering_1e-10_m3_C": {"r²SCAN": {"equal_mean_free_paths": {"field along a": 0.648, "field along b": -3.72, "field along c": 0.159, "mean": -0.971}, "equal_relaxation_times": {"field along a": 0.547, "field along b": -3.0, "field along c": 0.553, "mean": -0.632}}, "PBEsol": {"equal_mean_free_paths": {"field along a": 0.506, "field along b": -3.58, "field along c": 0.162, "mean": -0.97}, "equal_relaxation_times": {"field along a": 0.585, "field along b": -2.91, "field along c": 0.608, "mean": -0.571}}, "LAK": {"equal_mean_free_paths": {"field along a": 0.69, "field along b": -3.78, "field along c": 0.155, "mean": -0.979}, "equal_relaxation_times": {"field along a": 0.48, "field along b": -3.01, "field along c": 0.489, "mean": -0.68}}, "HSE06": {"equal_mean_free_paths": {"field along a": 0.443, "field along b": -3.8, "field along c": 0.19, "mean": -1.06}, "equal_relaxation_times": {"field along a": 0.197, "field along b": -3.0, "field along c": 0.413, "mean": -0.797}}, "r²SCAN with spin–orbit coupling": {"equal_mean_free_paths": {"field along a": 0.707, "field along b": -3.72, "field along c": 0.177, "mean": -0.946}, "equal_relaxation_times": {"field along a": 0.609, "field along b": -3.0, "field along c": 0.61, "mean": -0.593}}}, "its_mean_for_equal_paths": {"sign": "All 5 methods with a value have it negative, though they share that assumption.", "range_across_methods_1e-10_m3_C": 0.114, "as_percent_of_their_mean_size": 12.0}, "from_that_mean": {"r²SCAN": {"sign": "as of electrons", "Hall_density_1e22_per_cm3": 6.43, "Hall_density_per_atom": 0.949, "Hall_mobility_for_each_nm_of_path_cm2_V_s": 0.705}, "PBEsol": {"sign": "as of electrons", "Hall_density_1e22_per_cm3": 6.43, "Hall_density_per_atom": 0.95, "Hall_mobility_for_each_nm_of_path_cm2_V_s": 0.7}, "LAK": {"sign": "as of electrons", "Hall_density_1e22_per_cm3": 6.37, "Hall_density_per_atom": 0.941, "Hall_mobility_for_each_nm_of_path_cm2_V_s": 0.717}, "HSE06": {"sign": "as of electrons", "Hall_density_1e22_per_cm3": 5.91, "Hall_density_per_atom": 0.873, "Hall_mobility_for_each_nm_of_path_cm2_V_s": 0.771}, "r²SCAN with spin–orbit coupling": {"sign": "as of electrons", "Hall_density_1e22_per_cm3": 6.6, "Hall_density_per_atom": 0.974, "Hall_mobility_for_each_nm_of_path_cm2_V_s": 0.683}}, "by_band_in_r²SCAN_for_equal_paths": {"about": "The bands near the Fermi level, upwards in energy, but for those with next to no part. Two that a screw axis sticks together on a face of the zone count as one.", "bands": [{"percent_of_the_conductivity": 49.3, "part_of_the_mean_Hall_coefficient_1e-10_m3_C": 1.54}, {"percent_of_the_conductivity": 50.7, "part_of_the_mean_Hall_coefficient_1e-10_m3_C": -2.51}]}, "magnetoresistance": {"about": "The rise of the resistivity in a field, in % and to no finer than 0.001, for equal paths. It depends only on the field times the path. A mean is over fields and currents along x, y and z. These values have no lab check.", "transverse_mean": {"r²SCAN": {"100 T nm": 1.4, "1000 T nm": 31.0}, "PBEsol": {"100 T nm": 1.4, "1000 T nm": 31.0}, "LAK": {"100 T nm": 1.4, "1000 T nm": 31.0}, "HSE06": {"100 T nm": 1.4, "1000 T nm": 30.0}, "r²SCAN with spin–orbit coupling": {"100 T nm": 1.6, "1000 T nm": 36.0}}, "longitudinal_mean": {"r²SCAN": {"100 T nm": 0.51, "1000 T nm": 11.0}, "PBEsol": {"100 T nm": 0.5, "1000 T nm": 10.0}, "LAK": {"100 T nm": 0.5, "1000 T nm": 11.0}, "HSE06": {"100 T nm": 0.47, "1000 T nm": 10.0}, "r²SCAN with spin–orbit coupling": {"100 T nm": 0.46, "1000 T nm": 9.7}}, "in_r²SCAN_at_100_T_nm": {"field along x": {"current along x": 0.33, "current along y": 0.6, "current along z": 2.2}, "field along y": {"current along x": 0.6, "current along y": 0.67, "current along z": 1.0}, "field along z": {"current along x": 1.6, "current along y": 2.3, "current along z": 0.52}}}, "Fermi_surface": {"r²SCAN": {"rho_lambda_1e-16_ohm_m2": {"along a": 10.9, "along b": 15.2, "along c": 16.4, "mean": 13.8}, "mean_speed_1e5_m_s": 8.4, "ballistic_conductance_1e15_S_m2": {"(001)": 0.459, "(100)": 0.612, "(010)": 0.496, "(110)": 0.543, "(101)": 0.581, "(011)": 0.502, "(111)": 0.55}}, "PBEsol": {"rho_lambda_1e-16_ohm_m2": {"along a": 11.2, "along b": 15.1, "along c": 16.4, "mean": 13.9}, "mean_speed_1e5_m_s": 7.89, "ballistic_conductance_1e15_S_m2": {"(001)": 0.46, "(100)": 0.601, "(010)": 0.497, "(110)": 0.544, "(101)": 0.574, "(011)": 0.501, "(111)": 0.549}}, "LAK": {"rho_lambda_1e-16_ohm_m2": {"along a": 10.8, "along b": 15.3, "along c": 16.3, "mean": 13.7}, "mean_speed_1e5_m_s": 8.48, "ballistic_conductance_1e15_S_m2": {"(001)": 0.462, "(100)": 0.62, "(010)": 0.498, "(110)": 0.545, "(101)": 0.588, "(011)": 0.505, "(111)": 0.553}}, "HSE06": {"rho_lambda_1e-16_ohm_m2": {"along a": 10.9, "along b": 14.9, "along c": 16.6, "mean": 13.7}, "mean_speed_1e5_m_s": 9.76, "ballistic_conductance_1e15_S_m2": {"(001)": 0.456, "(100)": 0.614, "(010)": 0.505, "(110)": 0.55, "(101)": 0.583, "(011)": 0.509, "(111)": 0.556}}, "r²SCAN with spin–orbit coupling": {"rho_lambda_1e-16_ohm_m2": {"along a": 10.9, "along b": 15.5, "along c": 16.5, "mean": 13.8}, "mean_speed_1e5_m_s": 8.33, "ballistic_conductance_1e15_S_m2": {"(001)": 0.457, "(100)": 0.61, "(010)": 0.488, "(110)": 0.54, "(101)": 0.579, "(011)": 0.496, "(111)": 0.546}}}, "at_0_K": {"Hall_coefficient_1e-10_m3_C": {"r²SCAN": {"equal_mean_free_paths": {"field along a": 0.605, "field along b": -3.77, "field along c": 0.2, "mean": -0.99}, "equal_relaxation_times": {"field along a": 0.539, "field along b": -3.01, "field along c": 0.556, "mean": -0.639}}}, "largest_change_of_a_component_with_finer_meshes_and_sheets_in_r²SCAN": {"equal_mean_free_paths": {"1e-10_m3_C": 0.004, "percent_of_the_largest_component": 0.1}, "equal_relaxation_times": {"1e-10_m3_C": 0.005, "percent_of_the_largest_component": 0.2}}}, "copper_calculated_likewise": {"Hall_coefficient_at_295_K_1e-10_m3_C": {"with_the_phonons'_scattering": {"r²SCAN": -0.399, "PBEsol": -0.389, "RPBE": -0.477}, "equal_mean_free_paths": {"r²SCAN": -0.357, "PBEsol": -0.358, "LAK": -0.35, "HSE06": -0.375}, "equal_relaxation_times": {"r²SCAN": -0.452, "PBEsol": -0.453, "LAK": -0.444, "HSE06": -0.472}}, "transverse_magnetoresistance_at_100_T_nm_percent": {"r²SCAN": 0.027, "PBEsol": 0.027, "LAK": 0.027, "HSE06": 0.028}}, "structure_in_r²SCAN": {"conventional_cell": {"lengths_A": [5.5839, 3.4474, 6.1344], "angles_deg": [90.0, 90.0, 90.0]}, "primitive_vectors_A": [[5.5839, 0.0, 0.0], [0.0, 3.4474, 0.0], [0.0, 0.0, 6.1344]], "fractional_sites": [["Si", 0.1759, 0.25, 0.5721], ["Si", 0.8241, 0.75, 0.4279], ["Si", 0.6759, 0.25, 0.9279], ["Si", 0.3241, 0.75, 0.0721], ["Pd", 0.003, 0.25, 0.1911], ["Pd", 0.997, 0.75, 0.8089], ["Pd", 0.503, 0.25, 0.3089], ["Pd", 0.497, 0.75, 0.6911]]}, "notes_on_the_results": {"doubts": ["In r²SCAN its bands' parts of the mean Hall coefficient for equal paths nearly cancel, so unequal scattering could change even its sign."]}, "run_times": ["r²SCAN relaxation of the crystal, with a search for lower electronic states, in our DFT code (8 atoms): 118 s on 16 vCPUs (AMD EPYC).", "r²SCAN Fermi sheets at 295 K, with their orbits in a magnetic field, in our DFT code (8 atoms): 181 s on 16 vCPUs (AMD EPYC).", "r²SCAN Fermi sheets at 0 K, with their orbits in a magnetic field, in our DFT code, 2 runs (8 atoms): 29 to 74 s each on 16 vCPUs (Intel Xeon).", "PBEsol Fermi sheets at 295 K, with their orbits in a magnetic field, in our DFT code (8 atoms): 168 s on 16 vCPUs (Intel Xeon).", "LAK Fermi sheets at 295 K, with their orbits in a magnetic field, in our DFT code (8 atoms): 163 s on 16 vCPUs (Intel Xeon).", "HSE06 Fermi sheets at 295 K, with their orbits in a magnetic field, in our DFT code (8 atoms): 205 s on 16 vCPUs (AMD EPYC).", "r²SCAN with spin–orbit coupling Fermi sheets at 295 K, with their orbits in a magnetic field, in our DFT code (8 atoms): 313 s on 16 vCPUs (Intel Xeon).", "r²SCAN phonons and their Hall coefficient, in our DFT code (8 atoms): 2,835 s on 32 vCPUs (AMD EPYC 9755)."]}